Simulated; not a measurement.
{"formula": "Ba2MgSi2O7", "space_group": "C2/c", "property": "point defect", "of": {"defect": "O vacancy", "site": ["O", "8f", 0.1983, 0.1567, 0.7673]}, "method": {"name": "r²SCAN supercell at one k-point, searched from several starting structures in PBEsol, corrected for its size, and set against HSE06's band edges", "program": "VASP 6.6.1, with our DFT code for the band edges and the permittivity, and pydefect 0.10.1 for the correction", "known_error": "Seven anion vacancies' levels were 0.6 eV from measured ones on average; formation energies were 0.5 eV off for Schottky and Frenkel pairs, nearly all in halides, and a like calculation of neutral oxygen vacancies was 0.8 eV off."}, "notes": ["The remaining notes are on the crystal's structure and ground state.", "The gap in r²SCAN is typically 20 to 30% too narrow, by our tests."], "caution": "Some of these results are doubtful; see the notes after them.", "values": {"host_band_gap_eV": 6.25, "stable_charges": [2, 0], "further_charges_may_be_stable": true, "transition_levels": [{"charges": "+2/0", "above_valence_band_eV": 3.18, "below_conduction_band_eV": 3.07}], "formation_energy_with_fermi_level_at_valence_band_top_eV": {"+2": -5.35, "+1": -2.11, "0": 1.01, "-1": 7.55, "-2": 14.29}, "formation_energy_with_fermi_level_in_mid_gap_eV": 0.9, "growth_for_these_energies": {"favours_the_defect": "most", "chemical_potentials_from_elements_at_0_K_eV": {"O": -4.92}, "in_equilibrium_with": ["elemental Si", "solid MgO from the Materials Project", "solid Ba₂SiO₄ from the Materials Project"]}, "opposite_growth": {"chemical_potentials_from_elements_at_0_K_eV": {"O": -1.1}, "in_equilibrium_with": ["O₂ gas at 1000 K and 1 bar"], "adds_to_formation_energy_eV": 3.82}, "capture_of_a_carrier": {"charge_before": 0, "captures": "hole", "zero_phonon_line_eV": 3.13, "relaxation_energy_eV": null, "mean_phonon_energy_meV": null, "huang_rhys_factor": null, "classical_barrier_to_nonradiative_capture_eV": null, "emission_peak_if_radiative_eV": null, "emission_width_at_300_K_eV": null}}, "structure": {"cell": {"a": 8.429, "b": 10.739, "c": 8.463, "beta": 110.77}, "sites": [["Ba", "8f", 0.2264, 0.0437, 0.4742], ["Mg", "4e", 0, 0.7417, 0.25], ["Si", "8f", 0.1145, 0.2835, 0.1367], ["O", "4e", 0, 0.3343, 0.25], ["O", "8f", 0.0291, 0.3523, 0.9551], ["O", "8f", 0.1105, 0.1337, 0.132], ["O", "8f", 0.1983, 0.1567, 0.7673]], "relaxed_in": "r²SCAN", "starting_structure": "a calculated one from the Materials Project"}, "ground_state": {"method": "r²SCAN", "program": "our DFT code", "energy_above_hull_meV_per_atom": 0, "magnetic_order": "none"}, "notes_on_the_results": {"notes": ["Charges from +2 to −2 were calculated, in a supercell of 72 atoms whose images lie 9.6 Å apart. There, at one mean-value k-point, away from Γ, VASP relaxed about 28 defect structures with PBEsol, and then, with r²SCAN, the best at each charge that the defect held. A relaxation stops, often at its first step in the second functional, once it is predicted to gain under 4 meV more in the first or 8 meV in the second, and that gain is counted. One that runs out of steps may have up to 50 meV left. The size correction (after Kumagai and Oba) uses a static permittivity of 7.3 to 9.7 by axis. Of three sites it is on the one that is lowest at a charge of +2, by 0.03 and 0.75 eV in PBEsol. Its other charges were started only there, and on another site its levels may differ. Of the four sites that O has, only three were calculated.", "Aligned by the mean electrostatic potential, HSE06's valence-band top lies 0.81 eV below r²SCAN's, and its conduction-band bottom 0.25 eV above r²SCAN's, whose gap is 5.19 eV with the supercell's settings. Unless it is said below, a deep level stays put while those edges move, so its depth changes by that edge's shift.", "The level (+2/0) takes more than one electron at once, but there the charge +1 lies 0.05 eV higher, so near that a negative U isn't shown. No negative state was found to be stable in the gap (though the crossing (0/−1) lies only 0.28 eV inside the conduction band).", "At a charge of +2, one O atom nearby moves 2.5 Å, into the empty site (so that the vacancy is then on that atom's site), and then has 1 Si at 1.58 Å and 1 Mg at 1.97 Å, while one other O atom moves 1.8 Å towards the site. At a charge of 0, one O atom nearby moves 3.1 Å, to lie between two empty sites, and then has 1 Si at 1.61 Å, while one other O atom moves 2.7 Å towards the site.", "At a charge of −2 it or the atoms near it can rearrange, but the best such structure that was found misses being stable by 0.77 eV where it comes nearest: one O atom nearby moves 1.0 Å away from the site, and then has 2 Si at 1.66 to 1.79 Å.", "At a charge of 0 the defect can capture a hole from the valence-band top, which frees 3.13 eV. The energy that the atoms then give to phonons is too sensitive to the small forces that were left on the initial structure, so it isn't given, and nor is what follows from it. Any error in HSE06's gap passes into these energies. This capture is at the level (+1/0), 3.13 eV above the valence-band top and 3.12 eV below the conduction-band bottom. That isn't among the levels above, since the state at a charge of +1 misses being stable by 0.05 eV where it comes nearest. In that state, with one unpaired electron and 75% of the atoms' spin on one Si and two O, one O atom nearby moves 3.1 Å, to lie between two empty sites, and then has 1 Si at 1.61 Å, while one other O atom moves 2.7 Å towards the site. The hole is taken from its band's edge, though by this method it first traps itself in this crystal, by 0.79 eV, which would lower the zero-phonon line by as much.", "Where this defect's charge is +2 or +1, an atom has left its site, or a carrier lies some way off, so the defect has no clear centre. The size correction's point charge is then put at whichever of several places, among the defect's parts, makes the correction largest. One point charge describes so extended a defect only roughly, so those energies and their levels are less sure.", "O₂ is taken as no richer than at 1000 K and 1 bar, and all else is at 0 K. With the Fermi level less than 2.67 eV above the valence-band top its energy is below zero, so it would form until it had pushed the Fermi level back.", "At a charge of +2 the vacancy has moved from the site that is named to a neighbouring one, which may be of another kind. Only the nearest neighbours are listed, so longer bonds may be left out. HSE06 often makes so wide a gap too narrow, by a few tenths of an eV or, in the widest, by over 2 eV, so levels may lie further from one edge or both than is given, and one just inside the true gap may be missed. The edges' error also passes into the formation energies of charged states, and of those with a shallow or localised carrier.", "At +2 the search also started with the cation that has lost its O bonded to another anion nearby. The sites were compared without such starts, which only the reported one had. Where that left a charge with several likely forms, r²SCAN relaxed each, and chose among them. A lower form that none of the starts leads to isn't ruled out.", "Another form of this crystal is 1 meV per atom lower, so this one may be unstable to a distortion that this supercell can't hold."]}, "run_times": {"this_property": ["Our DFT code, r²SCAN single point (24 atoms, 30 k-points): 12 s on 4 vCPUs (AMD EPYC).", "Our DFT code, HSE06 single point with band energies (24 atoms, 18 k-points, bands at 1 k-point): 72 s on 16 vCPUs (AMD EPYC).", "Our DFT code, r²SCAN single point with band energies (24 atoms, 63 k-points, bands at 4 k-points): 9 s on 16 vCPUs (AMD EPYC).", "Our DFT code, r²SCAN DFPT Γ-point phonons, permittivity and Born charges with their ground state (24 atoms, 30 k-points, further k-points of its own for the field's response): 49 s on 16 vCPUs (AMD EPYC).", "pydefect, finite-size charge corrections, 32 runs: 2 to 5 s each on 4 vCPUs, summing to 92 s.", "Its runs, timed or not, include those on the perfect crystal, and any on an element, but not those behind its hull of competing phases."]}}